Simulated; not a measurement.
{"formula": "KSr2AcS4", "space_group": "P2/m", "property": "electric field gradients and quadrupole couplings", "method": {"name": "r²SCAN+rVV10", "program": "dft", "known_error": "In our tests on 74 crystals, 83 quadrupole couplings of various elements lay typically 10% from the measured ones, and within 25% four times in five, though small ones can be far off."}, "notes": ["The gradients are for atoms at rest. Vzz is the tensor's principal value of largest size. A coupling is the size of eQVzz/h, for the isotope's tabulated quadrupole moment Q (Stone, IAEA, INDC(NDS)-0833, 2021). A site's number counts its element's sites in the structure's order.", "We haven't compared a gradient at Ac with measurement, so the known error doesn't cover it.", "The values leave out spin–orbit coupling.", "The remaining notes are on the crystal's structure and ground state.", "The gap in r²SCAN+rVV10 is typically 20 to 30% too narrow, by our tests."], "caution": "Some of these results are doubtful; see the notes after them.", "structure": {"cell": {"a": 7.443, "b": 4.331, "c": 7.44, "beta": 108.69}, "sites": [["K", "1a", 0, 0, 0], ["Sr", "1e", 0.5, 0.5, 0], ["Sr", "1g", 0.5, 0, 0.5], ["Ac", "1f", 0, 0.5, 0.5], ["S", "2m", 0.2512, 0, 0.7417], ["S", "2n", 0.2611, 0.5, 0.2677]], "relaxed_in": "r²SCAN+rVV10", "starting_structure": "a calculated one from the Alexandria database"}, "values": {"sites": {"K": {"Vzz_1e21_V_per_m2": -0.32, "asymmetry": 0.15, "Vzz_axis": "at 76° to its shortest bond (to S)", "isotope": "39K", "quadrupole_coupling_size_MHz": 0.461, "highest_NQR_line_MHz": 0.232}, "Sr1": {"Vzz_1e21_V_per_m2": -2.49, "asymmetry": 0.09, "isotope": "87Sr", "quadrupole_coupling_size_MHz": 18.4, "highest_NQR_line_MHz": 3.06}, "Sr2": {"Vzz_1e21_V_per_m2": -1.53, "asymmetry": 0.96, "isotope": "87Sr", "quadrupole_coupling_size_MHz": 11.3, "highest_NQR_line_MHz": 1.73}, "Ac": {"Vzz_1e21_V_per_m2": -14.1, "asymmetry": 0.22}, "S1": {"Vzz_1e21_V_per_m2": -2.38, "asymmetry": 0.13, "isotope": "33S", "quadrupole_coupling_size_MHz": 4.0, "highest_NQR_line_MHz": 2.0}, "S2": {"Vzz_1e21_V_per_m2": 1.18, "asymmetry": 0.28, "isotope": "33S", "quadrupole_coupling_size_MHz": 1.99, "highest_NQR_line_MHz": 1.01}}}, "ground_state": {"method": "r²SCAN+rVV10", "program": "dft", "energy_above_hull_meV_per_atom": 41, "magnetic_order": "none"}, "notes_on_the_results": {"notes": ["Where the asymmetry is near 1, Vzz's sign and axis say little."]}, "run_times": {"this_property": ["r²SCAN+rVV10 single point with electric field gradients (8 atoms, 168 k-points): 26 s on 4 vCPUs (Intel Xeon)."]}}